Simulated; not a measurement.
{"formula": "He2CaZrF6", "space_group": "Fm-3m", "property": "effective masses", "method": {"name": "r²SCAN without spin–orbit coupling or phonons, as the bare bands' conductivity masses, averaged over each edge's carriers at 300 K", "program": "The DFT code and BoltzTraP2 26.3.1"}, "notes": ["The distance to the next band is the least at one k-point, among the states within 0.1 eV of the edge.", "The remaining notes are on the crystal's structure and ground state.", "The gap of a halide in r²SCAN is typically 25 to 35% too narrow, by our tests."], "caution": "Some of these results are doubtful; see the notes after them.", "values": {"electron_mass_mₑ": 4.3, "electron_density_of_states_mass_mₑ": 13, "effective_density_of_conduction_states_at_300_K_per_cm3": 1.2e+21, "conduction_bottom_at": "Γ", "distance_to_the_next_conduction_band_eV": 0.0, "hole_mass_mₑ": 5.6, "hole_density_of_states_mass_mₑ": 21, "effective_density_of_valence_states_at_300_K_per_cm3": 2.4e+21, "valence_top_at": "Γ", "distance_to_the_next_valence_band_eV": 0.0}, "structure": {"cell": {"a": 8.54}, "sites": [["He", "8c", 0.25, 0.25, 0.25], ["Ca", "4a", 0, 0, 0], ["Zr", "4b", 0.5, 0.5, 0.5], ["F", "24e", 0.264, 0, 0]], "relaxed_in": "r²SCAN", "starting_structure": "a calculated one from the Open Quantum Materials Database"}, "ground_state": {"method": "r²SCAN", "program": "dft", "energy_above_hull_meV_per_atom": 29, "magnetic_order": "none"}, "notes_on_the_results": {"notes": ["Three bands meet at the conduction bottom, to within 5 meV.", "Three bands meet at the valence top, to within 5 meV."], "on_the_method": {"known_error": "We have no test on bands as narrow as its electrons' and holes', whose masses depend strongly on the functional, and whose real carriers often hop as small polarons."}}, "run_times": {"this_property": ["r²SCAN single point with band energies, 4 runs (10 atoms, 4×4×4 k-mesh): from 4 s (bands at 1 k-point) to 13 s (bands at 67 k-points) on 4 vCPUs (Intel Xeon), summing to 40 s.", "r²SCAN single point with band energies, 2 runs (10 atoms, 4×4×4 k-mesh, bands at 320 k-points): 5 to 20 s each on 16 vCPUs.", "BoltzTraP2, band interpolation and Boltzmann transport (10 atoms, 12 bands, 171 irreducible k-points): 17 s on 4 vCPUs (AMD EPYC).", "Together these used 10 vCPU-minutes."]}}